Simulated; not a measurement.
{"fragment": "CH3", "formula": "CH3", "covered_by": "CO*, 10 in the cell, or 9.1 a nm²", "face": "Ir(211)", "about": "Part of a network of reactions for the thermal atomic layer deposition of Ir on itself. The slab was cut from the crystal at rev-vdW-DF2's lattice (a = 3.859 Å), and is 8.5 Å thick, with its lowest 50% of atoms held. It has (111) terraces three atoms wide, between (100) steps. In rev-vdW-DF2's tests of this slab with Cl, CO and an adatom, a finer k-mesh than the energies' moved an energy of adsorption by up to 0.008 eV (0.4%), a wider cell (where the site was the same) by 0.009 eV (0.5%), and more held layers by 0.02 eV (1.2%), where the percentages are of those energies' mean size.", "method": "Plane-wave PAW DFT in our DFT code. rev-vdW-DF2 made the structures and vibrations, from starts that learned potentials proposed, and r²SCAN+rVV10, optB88-vdW and RPBE are single points on those structures. optB88-vdW is close kin to rev-vdW-DF2, so their agreement shows little. RPBE has no dispersion, so it binds large fragments too weakly, to the slab and to each other. A star marks what is adsorbed. Energies are electronic, with no zero-point energy unless they say so. PET-MAD ran with D3 dispersion. The slab is Ir72, with its lowest 36 atoms held, in a cell of 1.09 nm² by 25 Å, with a dipole correction. Its k-mesh is 2×2 shifted for structures and 3×3 shifted for energies, which are extrapolated from a Gaussian smearing of 0.2 eV. Each energy had a search for lower electronic states. rev-vdW-DF2's also tested for a magnet, and the other methods have spin only where it found one. In a bond or a structure the slab's atoms are marked (s) and the layer's (l), and z is from the slab's highest atom under the layer alone. Atoms count as bonded within 1.22 times the sum of their covalent radii plus 0.1 Å, and hollows of different stacking aren't told apart. Wavenumbers are with the slab held still, so by the reduced mass the stretch of a bond to one of its atoms is too low, by up to about half where that atom is much the lighter. The layer is held still too, so the stretch of a heavy atom's bond to one of its light atoms can be several times too low. The layer's copies are spectators, and whatever the equation names is added to them. Every structure has that same count, which stay whole on the slab but are arranged anew, and its energy is taken against the layer alone, as its own search arranged it, which needn't be the lowest way. What is added can squeeze the spectators into the rest of a small cell, which can cost more than on a wide face at this coverage. Only a metal atom that is added, bare or in a complex, may bond to spectators, and not if one of its ligands is their like. Any other bond to one counts as another species, and so as another step. Whether such a layer would form, or last at a process's temperature, isn't tested here.", "the_layer_alone_in_rev-vdW-DF2": {"copies_by_their_bonds": {"C to 1 Ir": 10}}, "known_errors": ["Against 9 binding energies of H, O and small molecules on Ru, Rh and Ir, derived from measurements, the mean absolute error was 0.33 eV (29% of the mean size) in rev-vdW-DF2, 0.49 (43%) in r²SCAN+rVV10, 0.33 (29%) in optB88-vdW and 0.29 (25%) in RPBE. In rev-vdW-DF2, all of them were too strong. RPBE's error is mostly that of NH₃ and two alkanes, which it binds too weakly or not at all. In rev-vdW-DF2, 7 differences between them of over 0.2 eV (0.61 on average) were 25% off, and 100% had the right sign. So rev-vdW-DF2 missed our pass mark (0.2 eV and 25%, with differences under 50% off and 85% right in sign). Trends between faces are barely tested. No measured case had a halogen, a precursor or a large ligand, or was on Mo or a compound.", "That check is of clean faces. Among spectators only two values were checked, water's binding among O on Ru and CO's barrier to burning among O on Rh (with 0.44 of a layer, against the measured 0.5), and the mean absolute error was 0.18 eV (20% of the mean size) in rev-vdW-DF2, 0.33 (37%) in r²SCAN+rVV10, 0.18 (21%) in optB88-vdW and 0.27 (30%) in RPBE. These are too few for a pass.", "A lower arrangement may exist. A fragment that is no step's reactant has seldom had such a start.", "Of 161 random states and tops on covered faces, a search twice as long from another seed found one lower by over 0.1 eV for 29 (18%), by 1.12 eV at most, and only a higher one for 25. It found one for 1 of the 2 that had none.", "In 14 random cases with no spin in the narrower cells, VASP's r²SCAN+rVV10 gave the saddles' heights over their two ends within 0.008 eV of this program's on average (1.0% of their mean size), and 0.04 eV at worst."], "search": "The learned potential PET-MAD relaxed 68 starts, and then 48 changes to the lowest. Some were set aside, as it bonded to a spectator (14 starts). Another learned potential relaxed the lowest again. DFT relaxed 5 of the proposed structures.", "reaction": "CH3(g) → CH3*", "its_energy_eV": {"covered": {"rev-vdW-DF2": -1.86, "r²SCAN+rVV10": -1.82, "optB88-vdW": -1.82, "RPBE": -0.9, "range": "0.96 eV, 60% of their mean size (0.04 eV without RPBE)", "signs": "agree"}, "clean": {"rev-vdW-DF2": -2.71, "r²SCAN+rVV10": -2.73, "optB88-vdW": -2.6, "RPBE": -2.18}}, "rise_from_the_clean_face_eV": {"rev-vdW-DF2": 0.85, "r²SCAN+rVV10": 0.91, "optB88-vdW": 0.78, "RPBE": 1.28, "range": "0.50 eV, 52% of their mean size (0.13 eV without RPBE)", "signs": "agree"}, "in_rev-vdW-DF2": {"bonded": "C to 1 Ir", "bonded_on_the_clean_face": "C to 2 Ir; H to 1 Ir", "bonds_to_the_slab_Å": {"C1–Ir(s)": [2.13]}, "own_bonds_Å": {"C1–H2": 1.09, "C1–H3": 1.1, "C1–H4": 1.1}, "bader_charge_e": -0.09, "bader_charges_e": {"C1": -0.15, "H2": 0.02, "H3": 0.01, "H4": 0.03}, "work_function_eV": {"the_layer_alone": 6.43, "with_it": 6.38}, "wavenumbers_cm-1": "201 217 357 470 736 759 1179 1396 1402 2926 3026 3073", "to_the_nearest_spectators_Å": ["H2–C(l) 2.65", "C1–C(l) 2.95", "H2–C(l) 3.02"], "structure_Å": "C1 0.00 0.00 1.26; H2 -0.98 -0.48 1.35; H3 0.78 -0.74 1.49; H4 0.08 0.84 1.96; Ir(s) 0.20 0.72 -0.73; C(l) -1.11 -3.09 1.76; C(l) -2.24 1.91 1.11; C(l) -3.63 -1.83 1.86"}, "run_times": ["a search for a fragment's layers with the learned potential PET-MAD (116 atoms): 2,679 s on 16 vCPUs (AMD EPYC).", "anneals by molecular dynamics, and relaxations with a learned potential, and not DFT (92 atoms): 145 s on one shared H100.", "relaxations with a learned potential, and not DFT, 2 runs (92 to 96 atoms): 2 s each on one shared H100.", "rev-vdW-DF2 relaxation of a slab in our DFT code, 10 runs (92 to 96 atoms): 121 to 552 s each on 16 vCPUs (AMD EPYC, Intel Xeon).", "rev-vdW-DF2 single point on a slab in our DFT code, with a search for lower electronic states, 3 runs (92 to 96 atoms): 45 to 515 s each on 16 vCPUs (AMD EPYC, Intel Xeon).", "a search for a fragment's poses with the learned potential PET-MAD (76 atoms): 138 s on 16 vCPUs (Intel Xeon).", "a search for a fragment's poses among spectators with the learned potential PET-MAD (96 atoms): 387 s on 16 vCPUs (AMD EPYC).", "r²SCAN+rVV10 single point on a slab in our DFT code, with a search for lower electronic states, 2 runs (92 to 96 atoms): 194 to 243 s each on 16 vCPUs (AMD EPYC).", "optB88-vdW single point on a slab in our DFT code, with a search for lower electronic states, 2 runs (92 to 96 atoms): 66 to 72 s each on 16 vCPUs (AMD EPYC).", "RPBE single point on a slab in our DFT code, with a search for lower electronic states, 2 runs (92 to 96 atoms): 55 to 74 s each on 16 vCPUs (AMD EPYC).", "rev-vdW-DF2 force constants of an adsorbate by finite differences in our DFT code (96 atoms): 402 s on 16 vCPUs (AMD EPYC)."]}